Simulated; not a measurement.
{"formula": "C15H12ClF2N3O3", "space_group": "P-1", "property": "spin–orbit splittings at the band edges", "method": {"name": "r²SCAN with spin–orbit coupling", "program": "dft", "known_error": "In our tests on 11 semiconductors with no atom heavier than tellurium, r²SCAN's split-off energies were typically 5% under the measured ones (in Carrier and Wei, arXiv:cond-mat/0403409), while its gaps are usually too narrow, and its spin splittings have had only one test against measurement (Sakano et al., arXiv:1205.3005)."}, "notes": ["The bands, and so the gap, were made self-consistent with spin–orbit coupling, with no atom moved.", "The crystal has an inversion, which with time reversal keeps every level twofold, so no band's spins are split.", "Coordinates of k are in the reciprocal axes of the conventional cell."], "caution": "The crystal's structure or ground state is in some doubt; see the notes after the results.", "values": {"r²SCAN_gap_without_the_coupling_eV": 1.75, "r²SCAN_gap_with_the_coupling_eV": 1.75, "valence_top_at": "zone-boundary point k = (0, 0, 0.5)", "conduction_bottom_at": "zone-boundary point k = (0, 0.5, −0.5)", "valence_spin_splitting_meV": 0, "valence_spin_splitting_coefficient_α_eV_Å": 0, "conduction_spin_splitting_meV": 0, "conduction_spin_splitting_coefficient_α_eV_Å": 0}, "structure": {"cell": {"a": 8.503, "b": 9.258, "c": 9.911, "alpha": 115.69, "beta": 101.83, "gamma": 97.21}, "sites": [["C", "2i", 0.0259, 0.2781, 0.0028], ["C", "2i", 0.0994, 0.9689, 0.245], ["C", "2i", 0.1046, 0.2521, 0.7687], ["C", "2i", 0.1758, 0.5068, 0.2603], ["C", "2i", 0.2046, 0.4234, 0.8616], ["C", "2i", 0.2305, 0.503, 0.0261], ["C", "2i", 0.2384, 0.455, 0.6263], ["C", "2i", 0.2875, 0.5079, 0.8002], ["C", "2i", 0.3453, 0.0535, 0.8763], ["C", "2i", 0.3427, 0.913, 0.5638], ["C", "2i", 0.3533, 0.1264, 0.0356], ["C", "2i", 0.4147, 0.6537, 0.9027], ["C", "2i", 0.4285, 0.7199, 0.0662], ["C", "2i", 0.4527, 0.1276, 0.8249], ["C", "2i", 0.4712, 0.2671, 0.1449], ["H", "2i", 0.0584, 0.0461, 0.1939], ["H", "2i", 0.0937, 0.0194, 0.3646], ["H", "2i", 0.0968, 0.4286, 0.2877], ["H", "2i", 0.1516, 0.6293, 0.3046], ["H", "2i", 0.2255, 0.9613, 0.241], ["H", "2i", 0.2146, 0.9228, 0.5555], ["H", "2i", 0.2534, 0.9394, 0.7954], ["H", "2i", 0.2639, 0.0667, 0.0706], ["H", "2i", 0.3059, 0.5199, 0.3127], ["H", "2i", 0.3656, 0.8177, 0.5967], ["H", "2i", 0.3684, 0.8844, 0.4531], ["H", "2i", 0.4733, 0.3191, 0.2661], ["O", "2i", 0.0551, 0.7849, 0.9394], ["O", "2i", 0.1072, 0.1598, 0.6372], ["O", "2i", 0.4557, 0.0677, 0.6758], ["N", "2i", 0.0094, 0.1976, 0.8437], ["N", "2i", 0.1401, 0.4287, 0.0904], ["N", "2i", 0.3331, 0.6475, 0.1235], ["Cl", "2i", 0.3651, 0.3302, 0.5282], ["F", "2i", 0.0789, 0.3763, 0.5524], ["F", "2i", 0.256, 0.5904, 0.6047]], "relaxed_in": "r²SCAN+rVV10", "starting_structure": "a measured one from the Crystallography Open Database"}, "ground_state": {"method": "r²SCAN+rVV10", "program": "dft", "energy_above_hull_meV_per_atom": 287, "magnetic_order": "none"}, "notes_on_the_results": {"notes": ["Without the coupling, neither edge is a threefold level that lies clear of the other bands, so no split-off energy is given.", "The remaining notes are on the crystal's structure and ground state.", "In our tests on crystals of molecules, so narrow a gap in r²SCAN+rVV10 was typically 25 to 40% narrower than HSE06's, which may itself be too narrow."]}, "run_times": {"this_property": ["r²SCAN single point, 2 runs (72 atoms): 19 s (18 k-points) and 43 s (64 k-points) on 16 vCPUs (Intel Xeon).", "r²SCAN single point with band energies, 2 runs (72 atoms, 18 k-points): 25 s (bands at 38 k-points) and 51 s (bands at 76 k-points) on 16 vCPUs (Intel Xeon).", "r²SCAN+SOC single point with band energies (72 atoms, 18 k-points, with a search for the band edges over many further k-points): 47 s on 16 vCPUs (Intel Xeon).", "Together these used 49 vCPU-minutes."]}}